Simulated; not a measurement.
{"formula": "C4H3KN2O2S", "space_group": "P2/c", "property": "band gap under pressure", "method": {"name": "r²SCAN+rVV10, from cells of slightly less and more volume with the shape and atoms relaxed, at 0 K", "program": "dft", "known_error": "In our tests of r²SCAN on nine mostly stiff crystals without moments, the gap's dE/d ln V was on average 1.0 eV from the measured one and its dE/dP 7 meV per GPa, though a soft crystal's error per GPa can be many times that."}, "notes": ["The remaining notes are on the crystal's structure and ground state.", "The gap in r²SCAN+rVV10 is typically 20 to 30% too narrow, by our tests."], "values": {"gap_slope_with_pressure_meV_per_GPa": -65.1, "gap_slope_with_log_volume_eV": 1.52, "least_direct_gap_slope_with_log_volume_eV": 1.52, "hydrostatic_bulk_modulus_GPa": 23.3}, "structure": {"cell": {"a": 11.184, "b": 3.77, "c": 14.458, "beta": 97.35}, "sites": [["K", "2e", 0, 0.0691, 0.25], ["K", "2f", 0.5, 0.6206, 0.25], ["C", "4g", 0.1452, 0.4379, 0.4237], ["C", "4g", 0.247, 0.3962, 0.3778], ["C", "4g", 0.2504, 0.1456, 0.5599], ["C", "4g", 0.3505, 0.2278, 0.4216], ["O", "4g", 0.0473, 0.4202, 0.889], ["O", "4g", 0.4462, 0.1712, 0.3863], ["N", "4g", 0.1521, 0.3049, 0.5143], ["N", "4g", 0.3468, 0.1139, 0.513], ["H", "4g", 0.0783, 0.3427, 0.5496], ["H", "4g", 0.2457, 0.5027, 0.3082], ["H", "4g", 0.4232, -0.0058, 0.5475], ["S", "4g", 0.2541, -0.0117, 0.6693]], "relaxed_in": "r²SCAN+rVV10", "starting_structure": "a measured one from the Crystallography Open Database"}, "ground_state": {"method": "r²SCAN+rVV10", "program": "dft", "energy_above_hull_meV_per_atom": 85, "band_gap_eV": 3.39, "magnetic_order": "none"}, "notes_on_the_results": {"notes": ["With 2% less and more volume (steps of 0.02 in ln V), and the shape and atoms relaxed, the pressure changes by +0.50 and −0.43 GPa, which is a bulk modulus of 23.3 GPa. Each 1% of volume changes a by 0.11%, b by 0.69% and c by 0.20%, and the angles too.", "The r²SCAN+rVV10 gap changes by −32 meV when squeezed and by +29 meV when stretched, so dE/d ln V is 1.52 eV and dE/dP is −65.1 meV per GPa.", "The gap stays direct, so the least direct gap has nearly the same slope."]}, "run_times": {"this_property": ["r²SCAN+rVV10 relaxation in a fixed cell, 9 runs (52 atoms, 72 k-points): from 26 s (2 steps) to 2.7 min (6 steps) on 16 vCPUs (Intel Xeon), summing to 12 min.", "r²SCAN+rVV10 single point with band energies, 3 runs (52 atoms, 18 k-points, bands at 50 k-points): 25 to 40 s each on 16 vCPUs (Intel Xeon), summing to 95 s.", "Together these used 3.7 vCPU-hours."]}}